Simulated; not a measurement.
{"title": "On SnF₄(001), one Sn atom takes 1 acac in exchange for the surface's halide", "sort": "ligand exchange", "process": "A model of a step in thermal atomic layer etching. Materials and reagents are varied systematically, so this pair needn't be a known or workable etch.", "surface": "SnF₄(001). The reacting atom is one of the top Sn atoms, chosen for its low coordination. It starts with 6 F as neighbours, of which 2 F are terminal.", "notation": "Each energy is that of its equation's right side less the left, so it's negative where energy is released. What isn't in square brackets is a gas. acac is acetylacetonate.", "series": [{"series": "On fluorides and fluorinated surfaces, a metal atom takes 1 acac in exchange for the surface's halide", "what_changes": "the surface", "here": "SnF₄(001)"}, {"series": "On SnF₄(001), one Sn atom takes 1 of an anionic ligand in exchange for the surface's halide", "what_changes": "the ligand", "here": "acac"}, {"series": "On SnF₄(001), one Sn atom takes one acac after another", "what_changes": "their number", "here": 1}], "method": {"slab": "The slab was cut from the crystal, at r²SCAN+rVV10's lattice, as a stoichiometric and nonpolar one whose ending the learned potential PET-MAD chose. Both its sides were relaxed in r²SCAN+rVV10 before its lowest atoms were held. For this record DFT relaxed all but the 40 held atoms of the slab's 150 (Sn₃₀F₁₂₀), in a periodic cell of 12.84 by 12.84 Å at 90° (1.65 nm²) that is 30 Å high.", "dft": "Plane-wave PAW DFT in our DFT code, with a cutoff of 570 eV (around which the plane waves fade out), the Γ point alone, Gaussian smearing of 0.02 eV and a dipole correction. Each gas is one molecule in a box, at the same cutoff. Structures were converged on r²SCAN+rVV10's own forces, to 0.03 eV/Å unless a doubt says otherwise, by our optimiser, in which a learned potential only chooses the next point. Each energy is then a single point with a search for lower electronic states, magnetic ones included. The values in HSE06-D3(BJ), rev-vdW-DF2, RPBE and ωB97M-V are such single points on r²SCAN+rVV10's structures, and not those methods' own minima or saddles. RPBE has no dispersion term, so can put a state that dispersion binds, as it does a large adsorbed molecule, far too high.", "search": "Each changed surface was searched with the potential PET-MAD-S 1.6, learned from r²SCAN without spin, with D3(BJ) added, in 144 to 480 relaxations from random starts, short hot dynamics, ligands placed anew and hops of anions. Only forms in which every ligand is whole and bonded to the reacting atom, and no other metal atom has moved by over 1.6 Å, were counted. Those counts include a deeper search, from new starts and with more moves of anions, for the surface without its Sn atom and 4 F. The vacancy was also searched without the limit on moves, which gained 0.1 eV at most. Molecules' shapes and spins were searched with the learned potential OrbMol-v2. DFT relaxed the lowest one or few of each, and its own lowest is given. A lower form may exist.", "crystal": "The bulk crystal is SnF₄ in the space group I4/mmm, relaxed in r²SCAN+rVV10, with a 6×6×7 mesh of k-points."}, "known_errors": ["This sort missed our check against the temperatures at which chlorosilanes and TiCl₄ begin to etch fluoride powders, which tests only an order. Over 17 cases, the energy of an atom's whole removal from one flat face in r²SCAN+rVV10 put 28 of 38 like pairs (74%) in the measured order, where the mark was 75% and chance gives 50%. Those cases rest on seven slabs, and no other ligand or sort of surface was tested.", "A search with twice the effort and another seed led DFT to a form of one of the changed surfaces over 0.1 eV lower in 11 of 46 repeated cases (by up to 1.33 eV). Those repeats were made without any deeper search. On halides, slabs with 1.5 to 2.1 times the atoms changed 12 cases' energies by 0.076 eV on average (2.1% of their mean size), and by at most 0.22. VASP, on the same structures and where it found the same total moments, changed 26 cases' energies by 0.035 eV on average (1.3% of their mean size), and by at most 0.18. A finer k-mesh changed 24 cases' energies by 0.007 eV on average (0.2% of their mean size), and by at most 0.08.", "With two or more ligands on the atom, one search alone can miss a far lower form. ", "Molecules and crystals passed our check of the changes between like cases, against measured or tabulated enthalpies, which include the vibrations that these energies lack. r²SCAN+rVV10's mean errors, with their shares of the enthalpies' mean size, were 0.17 eV (5%) for 19 sublimations of halides, 0.10 eV (9%) for 13 gaseous dimers and adducts, 0.31 eV (33%) for 9 gas reactions that each exchange two to four F for Cl (half of it from InF₃ alone) and 0.33 eV (35%) for 4 reactions that form gaseous acetylacetonates. In the first two groups its values mostly lie above the enthalpies. On r²SCAN+rVV10's structures the four shares were 4, 8, 50 and 52% in HSE06-D3(BJ); 11, 10, 39 and 46% in rev-vdW-DF2; 43, 42, 41 and 53% in RPBE; 4, 5, 35 and 24% in ωB97M-V.", "Energies are electronic ones, extrapolated to no smearing, with no zero-point, thermal or entropy terms and no spin–orbit coupling. They hold for this slab and coverage, and the slab's size wasn't varied for this case.", "These are differences between minima. No barrier was calculated, nor any decomposition of the ligands, and each gas is the one written molecule, though some would condense or form larger ones."], "values": [{"quantity": "energy to take up the last ligand from its acid", "definition": "[the starting surface] + Hacac → [the surface with 1 acac on its Sn atom and 1 F fewer] + HF", "eV": {"r²SCAN+rVV10": -0.6, "HSE06-D3(BJ)": -0.53, "rev-vdW-DF2": -0.54, "RPBE": 0.18, "ωB97M-V": -0.68}, "agreement": "The 4 methods with dispersion agree on the sign, and span 0.15 eV, or 25% of r²SCAN+rVV10's value. RPBE, without dispersion, has the opposite sign to r²SCAN+rVV10."}, {"quantity": "energy for the atom to leave with its ligands", "definition": "[the surface with 1 acac on its Sn atom and 1 F fewer] → [the surface without its Sn atom and 4 F] + SnF₃(acac)", "eV": {"r²SCAN+rVV10": 4.65, "HSE06-D3(BJ)": 4.11, "rev-vdW-DF2": 3.45, "RPBE": 1.14, "ωB97M-V": 4.46}, "agreement": "The 4 methods with dispersion agree on the sign, and span 1.20 eV, or 26% of r²SCAN+rVV10's value. RPBE, without dispersion, has the same sign as r²SCAN+rVV10."}, {"quantity": "energy for the atom to leave as its plain halide", "definition": "[the starting surface] → [the surface without its Sn atom and 4 F] + SnF₄", "eV": {"r²SCAN+rVV10": 4.56, "HSE06-D3(BJ)": 4.04, "rev-vdW-DF2": 3.28, "RPBE": 1.47, "ωB97M-V": 4.3}, "agreement": "The 4 methods with dispersion agree on the sign, and span 1.28 eV, or 28% of r²SCAN+rVV10's value. RPBE, without dispersion, has the same sign as r²SCAN+rVV10."}, {"quantity": "energy of the whole removal from this site", "definition": "[the starting surface] + Hacac → [the surface without its Sn atom and 4 F] + SnF₃(acac) + HF", "eV": {"r²SCAN+rVV10": 4.05, "HSE06-D3(BJ)": 3.58, "rev-vdW-DF2": 2.91, "RPBE": 1.33, "ωB97M-V": 3.78}, "agreement": "The 4 methods with dispersion agree on the sign, and span 1.14 eV, or 28% of r²SCAN+rVV10's value. RPBE, without dispersion, has the same sign as r²SCAN+rVV10."}, {"quantity": "energy of the whole removal from the bulk crystal", "definition": "[one Sn atom's share of the bulk crystal] + Hacac → SnF₃(acac) + HF", "eV": {"r²SCAN+rVV10": 1.61, "HSE06-D3(BJ)": 1.28, "rev-vdW-DF2": 1.1, "RPBE": 0.15, "ωB97M-V": 1.44}, "agreement": "The 4 methods with dispersion agree on the sign, and span 0.51 eV, or 32% of r²SCAN+rVV10's value. RPBE, without dispersion, has the same sign as r²SCAN+rVV10."}, {"quantity": "energy to take up the last ligand from another reagent", "definition": "[the starting surface] + Sn(acac)₂ → [the surface with 1 acac on its Sn atom and 1 F fewer] + SnF(acac)", "eV": {"r²SCAN+rVV10": -0.83, "HSE06-D3(BJ)": -0.76, "rev-vdW-DF2": -0.8, "RPBE": -0.38, "ωB97M-V": -0.83}, "agreement": "The 4 methods with dispersion agree on the sign, and span 0.07 eV, or 8% of r²SCAN+rVV10's value. RPBE, without dispersion, has the same sign as r²SCAN+rVV10."}, {"quantity": "energy of the whole removal from this site by that reagent", "definition": "[the starting surface] + Sn(acac)₂ → [the surface without its Sn atom and 4 F] + SnF₃(acac) + SnF(acac)", "eV": {"r²SCAN+rVV10": 3.82, "HSE06-D3(BJ)": 3.35, "rev-vdW-DF2": 2.65, "RPBE": 0.76, "ωB97M-V": 3.63}, "agreement": "The 4 methods with dispersion agree on the sign, and span 1.17 eV, or 31% of r²SCAN+rVV10's value. RPBE, without dispersion, has the same sign as r²SCAN+rVV10."}], "states": {"about": "All of these are r²SCAN+rVV10's, unless a key names another method. An atom's number is its place in the cell, and a bonded neighbour is any atom within about 1.3 times the sum of the covalent radii. A slab's gap and edges are those of the whole thin slab at its k-points, surface states and underside included, so they aren't the material's own. Where a molecule has no bound empty level, its LUMO is a state of its box. The dipole is the whole cell's, and is positive where its positive end is on top. Numbers differ from state to state. Positions are those of the reacting atom, its ligands and their bonded neighbours, or of the atoms around a vacancy, with the vacuum along +z.", "each": [{"state": "the starting surface", "formula": "Sn₃₀F₁₂₀", "bonded_neighbours_Å": {"Sn13": "F79 1.87, F80 1.89, F78 2.03, F83 2.03, F117 2.03, F92 2.03"}, "bonds_that_tie_it_to_the_surface_Å": {"Sn13": [2.03, 2.03, 2.03, 2.03]}, "bader_charges_e": {"Sn13": 2.87}, "gap_eV": {"r²SCAN+rVV10": 4.47, "HSE06-D3(BJ)": 5.94}, "band_edges_from_the_vacuum_eV": {"r²SCAN+rVV10": {"highest_filled": -11.32, "lowest_empty": -6.85}, "HSE06-D3(BJ)": {"highest_filled": -12.55, "lowest_empty": -6.61}}, "dipole_e_Å": 0.0, "positions_Å": "Sn13 6.42 0.00 15.54; F78 7.06 1.93 15.56; F79 6.42 0.00 17.41; F80 6.42 0.00 13.65; F83 8.35 -0.64 15.56; F92 5.78 -1.93 15.56; F117 4.49 0.64 15.56"}, {"state": "the surface with 1 acac on its Sn atom and 1 F fewer", "formula": "Sn₃₀C₅H₇O₂F₁₁₉", "other_starts_relaxed_by_dft_lie_higher_by_eV": [0.04, 0.52], "bonded_neighbours_Å": {"Sn13": "F80 1.91, F116 2.11, F78 2.12, F83 2.12, F79 2.12, O150 2.02, O156 2.08"}, "bonds_that_tie_it_to_the_surface_Å": {"Sn13": [2.11, 2.12, 2.12, 2.12]}, "ligands'_bonds_to_metal_atoms_Å": ["acac: O150–Sn13 2.02, O156–Sn13 2.08"], "rise_from_its_starting_place_Å": 0.28, "bader_charges_e": {"Sn13": 2.79, "O150": -1.2, "O156": -1.22, "sum over the ligands": -0.47}, "gap_eV": {"r²SCAN+rVV10": 1.87, "HSE06-D3(BJ)": 2.65}, "band_edges_from_the_vacuum_eV": {"r²SCAN+rVV10": {"highest_filled": -7.31, "lowest_empty": -5.44}, "HSE06-D3(BJ)": {"highest_filled": -7.83, "lowest_empty": -5.18}}, "dipole_e_Å": 1.29, "positions_Å": "Sn13 6.37 0.09 15.81; F78 7.50 1.85 15.54; F79 5.76 -1.90 15.42; F80 6.31 0.18 13.91; F83 8.32 -0.60 15.39; F116 4.28 0.22 15.55; O150 6.91 -0.95 17.46; C151 6.86 -0.63 18.71; C152 7.45 -1.68 19.60; C153 6.32 0.54 19.21; C154 5.73 1.54 18.44; C155 5.12 2.74 19.07; O156 5.65 1.51 17.15; H157 7.39 -1.40 20.65; H158 8.49 -1.84 19.30; H159 6.92 -2.62 19.42; H160 6.34 0.68 20.28; H161 5.22 2.71 20.16; H162 4.07 2.79 18.79; H163 5.60 3.63 18.68"}, {"state": "Hacac", "formula": "C₅H₈O₂", "bonded_neighbours_Å": {"H1": "O8 1.03"}, "bader_charges_e": {"H1": 0.65, "O8": -1.2}}, {"state": "HF", "formula": "HF", "bonded_neighbours_Å": {"H1": "F2 0.92"}, "bader_charges_e": {"H1": 0.72, "F2": -0.72}}, {"state": "the surface without its Sn atom and 4 F", "formula": "Sn₂₉F₁₁₆", "other_starts_relaxed_by_dft_lie_higher_by_eV": [0.0, 0.07, 0.16], "bonded_neighbours_Å": {"F82": "Sn4 1.90", "F78": "Sn21 1.90", "F77": "Sn10 1.86", "F79": "Sn20 1.90", "Sn21": "F113 1.88, F78 1.90, F114 1.92, F123 2.08, F112 2.10, F143 2.13", "Sn15": "F92 1.86, F93 1.88, F102 2.00, F124 2.01, F91 2.04", "Sn10": "F77 1.86, F70 1.88, F67 2.00, F68 2.01, F69 2.04", "Sn20": "F105 1.89, F79 1.90, F111 2.02, F75 2.03, F99 2.04, F110 2.04"}, "gap_eV": {"r²SCAN+rVV10": 3.42, "HSE06-D3(BJ)": 4.88}, "dipole_e_Å": 0.05, "positions_Å": "Sn10 7.72 16.62 15.20; Sn15 5.11 9.08 15.18; Sn20 5.14 15.41 11.73; Sn21 2.71 14.12 15.61; F77 7.22 15.30 16.40; F78 4.50 13.52 15.63; F79 5.30 15.49 13.62; F82 8.34 12.18 15.63"}, {"state": "SnF₃(acac)", "formula": "SnC₅H₇O₂F₃", "other_starts_relaxed_by_dft_lie_higher_by_eV": [0.0], "bonded_neighbours_Å": {"Sn1": "F3 1.90, F4 1.90, F2 1.91, O11 2.04, O5 2.08"}, "bader_charges_e": {"Sn1": 2.71, "F2": -0.71, "F3": -0.71, "F4": -0.71, "O5": -1.22, "O11": -1.22}, "homo_lumo_gap_eV": {"r²SCAN+rVV10": 3.91, "HSE06-D3(BJ)": 4.75}, "positions_Å": "Sn1 9.16 8.09 7.24; F2 8.66 6.47 6.37; F3 8.30 9.25 6.01; F4 11.05 7.83 7.16; O5 9.54 9.80 8.38; C6 9.34 10.00 9.62; C7 9.83 11.31 10.13; C8 8.69 9.10 10.48; C9 8.17 7.87 10.10; C10 7.47 7.00 11.08; O11 8.21 7.37 8.91; H12 10.91 11.38 9.95; H13 9.64 11.44 11.19; H14 9.36 12.11 9.57; H15 8.58 9.38 11.51; H16 7.44 7.44 12.08; H17 7.97 6.03 11.12; H18 6.45 6.81 10.73"}, {"state": "SnF₄", "formula": "SnF₄", "bonded_neighbours_Å": {"Sn1": "F5 1.88, F4 1.88, F2 1.88, F3 1.88"}, "bader_charges_e": {"Sn1": 2.72, "F5": -0.68}}, {"state": "Sn(acac)₂", "formula": "SnC₁₀H₁₄O₄", "bonded_neighbours_Å": {"Sn1": "O8 2.15, O22 2.15, O2 2.26, O16 2.26"}, "bader_charges_e": {"Sn1": 1.45, "O22": -1.25}}, {"state": "SnF(acac)", "formula": "SnC₅H₇O₂F", "bonded_neighbours_Å": {"Sn1": "F2 1.96, O9 2.13, O3 2.13"}, "bader_charges_e": {"Sn1": 1.44, "F2": -0.76, "O9": -1.25}}]}, "run_times": ["r²SCAN+rVV10 relaxation in our DFT code, with the learned potential PET-MAD choosing the steps, 13 runs (145 to 163 atoms): 55 to 141 s each on 16 vCPUs (AMD EPYC, Intel Xeon).", "r²SCAN+rVV10 single point in our DFT code, with a search for lower electronic states, 13 runs (145 to 163 atoms): 74 to 197 s each on 16 vCPUs (AMD EPYC, AMD EPYC 9755).", "search for low forms with the learned potential PET-MAD and D3(BJ), 5 runs (145 to 163 atoms): 1,946 to 8,498 s each on 16 vCPUs (AMD EPYC, Intel Xeon).", "search for low forms with the learned potential PET-MAD and D3(BJ) (150 atoms): 3,029 s on 32 vCPUs (AMD EPYC).", "rev-vdW-DF2 single point in our DFT code, with a search for lower electronic states, 4 runs (145 to 163 atoms): 54 to 86 s each on 16 vCPUs (AMD EPYC).", "RPBE single point in our DFT code, with a search for lower electronic states, 4 runs (145 to 163 atoms): 41 to 105 s each on 16 vCPUs (AMD EPYC).", "HSE06-D3(BJ) single point in our DFT code, with a search for lower electronic states, 3 runs (145 to 163 atoms): 19 to 20 s each on one H200.", "ωB97M-V single point in our DFT code, with a search for lower electronic states, 3 runs (145 to 163 atoms): 34 to 45 s each on one H200.", "search for a molecule's low forms with the learned potential OrbMol-v2, 6 runs (2 to 29 atoms): 13 to 932 s each on 8 vCPUs (AMD EPYC).", "r²SCAN+rVV10 relaxation of a molecule in our DFT code, with the learned potential OrbMol-v2 choosing the steps, 7 runs (2 to 29 atoms): 12 to 823 s each on 16 vCPUs (AMD EPYC, Intel Xeon).", "r²SCAN+rVV10 single point of a molecule in our DFT code, with a search for lower electronic states, 4 runs (2 to 16 atoms): 32 to 53 s each on 8 vCPUs (AMD EPYC).", "rev-vdW-DF2 single point of a molecule in our DFT code, with a search for lower electronic states, 4 runs (2 to 16 atoms): 18 to 34 s each on 8 vCPUs (AMD EPYC).", "RPBE single point of a molecule in our DFT code, with a search for lower electronic states, 4 runs (2 to 16 atoms): 9 to 20 s each on 8 vCPUs (AMD EPYC).", "HSE06-D3(BJ) single point of a molecule in our DFT code, with a search for lower electronic states, 4 runs (5 to 29 atoms): 10 to 19 s each on one H200.", "ωB97M-V single point of a molecule in our DFT code, with a search for lower electronic states, 4 runs (5 to 29 atoms): 13 to 29 s each on one H200.", "HSE06-D3(BJ) single point of a molecule in our DFT code, with a search for lower electronic states (2 atoms): 19 s on 8 vCPUs (AMD EPYC).", "ωB97M-V single point of a molecule in our DFT code, with a search for lower electronic states (2 atoms): 66 s on 8 vCPUs (AMD EPYC).", "r²SCAN+rVV10 single point of a molecule in our DFT code, with a search for lower electronic states, 3 runs (18 to 29 atoms): 43 to 47 s each on 16 vCPUs (AMD EPYC).", "rev-vdW-DF2 single point of a molecule in our DFT code, with a search for lower electronic states, 2 runs (18 to 29 atoms): 32 to 39 s each on 16 vCPUs (AMD EPYC).", "RPBE single point of a molecule in our DFT code, with a search for lower electronic states, 2 runs (18 to 29 atoms): 17 to 42 s each on 16 vCPUs (AMD EPYC, Intel Xeon).", "HSE06-D3(BJ) single point of a molecule in our DFT code, with a search for lower electronic states (18 atoms): 65 s on 16 vCPUs (Intel Xeon).", "ωB97M-V single point of a molecule in our DFT code, with a search for lower electronic states (18 atoms): 391 s on 16 vCPUs (Intel Xeon).", "HSE06-D3(BJ) single point in our DFT code, with a search for lower electronic states (145 atoms): 587 s on 16 vCPUs (Intel Xeon 6975P-C).", "ωB97M-V single point in our DFT code, with a search for lower electronic states (145 atoms): 1,337 s on 16 vCPUs (AMD EPYC).", "r²SCAN+rVV10 single point of the bulk crystal in our DFT code, with a search for lower electronic states (5 atoms): 7 s on 16 vCPUs (AMD EPYC).", "rev-vdW-DF2 single point of the bulk crystal in our DFT code, with a search for lower electronic states (5 atoms): 5 s on 16 vCPUs (AMD EPYC).", "RPBE single point of the bulk crystal in our DFT code, with a search for lower electronic states (5 atoms): 6 s on 16 vCPUs (AMD EPYC).", "HSE06-D3(BJ) single point of the bulk crystal in our DFT code, with a search for lower electronic states (5 atoms): 16 s on one H200.", "ωB97M-V single point of the bulk crystal in our DFT code, with a search for lower electronic states (5 atoms): 18 s on one H100."]}